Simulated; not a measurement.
{"formula": "Ba3ScTi2O9", "space_group": "P-3m1", "property": "relaxed structure and formation energy", "method": {"name": "r²SCAN", "program": "dft", "known_error": "On oxides and halides in our tests, it missed measured formation enthalpies by 0.07 eV per atom and volumes by 1% on average. Its competing phases and elements may have used any of our builds. Put on one zero, their energies agreed within 0.13 meV per atom in nine of ten, but about one magnetic run in fifty ended in another state."}, "notes": ["A learned potential took the relaxation's first steps, and DFT finished it. No distortion of lower symmetry was looked for, except any that an order of spins or orbitals brings, so the crystal may be unstable against one.", "The hull is built from a list of measured and predicted phases of these elements, in the same method. Most of those were relaxed by a learned potential and then loosely by DFT, which in a few left the potential's cell as it was.", "In our tests the cohesive energies of 22 transition metals missed by 0.4 eV per atom on average, and a compound carries its elements' errors in proportion.", "The states at the Fermi level are averaged over about 0.1 eV.", "A label such as Ba1 counts that element's sites, in the structure's order.", "The formation energy is relative to bcc Ba, hcp Sc (ferromagnetic in r²SCAN, unlike the real metal; the moments lower that metal by about 40 meV per Sc atom), ω-Ti (lower in r²SCAN than its usual form) and O₂ molecules.", "Our list of phases has no other structure of this formula, so none was compared.", "r²SCAN can give a metal moments that are too large, or that the real one lacks, and can choose the wrong order."], "caution": "Some of these results are doubtful; see the notes after them.", "structure": {"cell": {"a": 5.737, "c": 7.042}, "sites": [["Ba", "1a", 0, 0, 0], ["Ba", "2d", "1/3", "2/3", 0.3292], ["Sc", "1b", 0, 0, 0.5], ["Ti", "2d", "1/3", "2/3", 0.8257], ["O", "3e", 0.5, 0, 0], ["O", "6i", 0.1726, 0.8274, 0.6751]], "relaxed_in": "r²SCAN", "before_relaxation": {"source": "a calculated one from the Alexandria database", "space_group": "P-3m1", "cell": {"a": 5.794, "c": 7.107}, "sites": [["Ba", "1a", 0, 0, 0], ["Ba", "2d", "1/3", "2/3", 0.3288], ["Sc", "1b", 0, 0, 0.5], ["Ti", "2d", "1/3", "2/3", 0.8272], ["O", "3e", 0.5, 0, 0], ["O", "6i", 0.1726, 0.8274, 0.6749]]}}, "values": {"formation_energy_eV_per_atom": -3.31, "energy_above_hull_meV_per_atom": 26, "cohesive_energy_eV_per_atom": 6.31, "band_gap_eV": 0.0, "states_at_fermi_level_per_eV_per_atom": 0.34, "unenhanced_sommerfeld_coefficient_mJ_per_K2_per_mol_of_atoms": 0.8, "density_g_per_cm3": 5.76, "volume_Å3_per_atom": 13.38, "magnetic_order": "ferromagnetic", "kind_of_order_is_decided_in_this_method": false, "net_moment_μB_per_formula_unit": 1.0, "dimensions_of_bonding": 3, "is_polar": false, "nearest_neighbours_Å": {"Ti–O": 1.92, "Sc–O": 2.11, "Ba–O": 2.85}, "neighbours": {"Ba1": "12 O (6 at 2.86 and 6 at 2.87 Å) [BaO₁₂ cuboctahedron]", "Ba2": "12 O (3 at 2.85, 6 at 2.87 and 3 at 2.91 Å) [BaO₁₂ cuboctahedron]", "Sc": "6 O at 2.11 Å [ScO₆ octahedron]", "Ti": "6 O (3 at 1.92 and 3 at 2.06 Å) [TiO₆ octahedron]", "O1": "2 Ti at 2.06 Å (180° apart) and 4 Ba (2 at 2.85 and 2 at 2.87 Å)", "O2": "1 Ti at 1.92 Å, 1 Sc at 2.11 Å (Ti–O–Sc 178°) and 4 Ba (1 at 2.86, 2 at 2.87 and 1 at 2.91 Å)"}, "shortest_distances_of_other_pairs_Å": {"Ba–Ti": 3.49, "Ba–Sc": 3.52}, "lowest_mixture_of_other_formulas": [{"formula": "Ba6Sc2Ti4O17", "space_group": "P6_3/mmc", "share_of_atoms": 0.967, "formation_energy_eV_per_atom": -3.45, "structure_is_by_analogy": true}, {"formula": "O2", "space_group": "C2/m", "share_of_atoms": 0.033, "formation_energy_eV_per_atom": -0.028, "structure_is_from": "the Materials Project"}], "energy_above_that_mixture_meV_per_atom": 26}, "notes_on_the_results": {"notes": ["Through its 12 O, Ba1 shares faces with 6 Ba, 2 Sc and 6 Ti, and corners with 12 Ba. Through its 12 O, Ba2 shares faces with 6 Ba, 3 Sc and 5 Ti, and corners with 12 Ba. Through its 6 O, Sc shares faces with 8 Ba, and corners with 6 Ti. Through its 6 O, Ti shares faces with 8 Ba, and corners with 3 Sc and 3 Ti (Ti–O–Ti 180°).", "The magnetic order is undecided, since the lowest states are too close to rank with confidence.", "Its Fermi level lies about 0.2 eV below a gap of about 2.7 eV, with 1 hole between them for every 15 atoms. The crystal's carriers and moments are those of holes in its anions' p bands. A functional without exact exchange spreads such holes too far, and so can a hybrid on the same symmetric structure. A real crystal would probably trap them, on single anions or in bonds between two, and not be a magnetic metal."]}, "run_times": {"relaxation_and_ground_state": ["The learned potential PET-MAD, first guess at the structure, which DFT may not use (15 atoms): 12 s on 4 vCPUs (AMD EPYC).", "r²SCAN single point, 4 runs (15 atoms): from 9 s (144 k-points, light settings) to 15 s (144 k-points, spin-polarised, light settings) on 4 vCPUs (AMD EPYC), summing to 51 s.", "r²SCAN single point, 9 runs (spin-polarised): from 10 s to 40 s (both of those: 30 atoms, 72 k-points, light settings) on 16 vCPUs (AMD EPYC), summing to 3.4 min.", "r²SCAN relaxation (15 atoms, 243 k-points, spin-polarised, 6 steps): 18 s on 16 vCPUs (AMD EPYC).", "r²SCAN single point with band energies, 2 runs (15 atoms, 486 k-points, spin-polarised): 16 s (bands at 6 k-points) and 24 s (bands at 131 k-points) on 16 vCPUs (AMD EPYC).", "Together these used 74 vCPU-minutes."]}}